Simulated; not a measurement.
{"formula": "Ra2PuSnO6", "space_group": "Fm-3m", "property": "electric field gradients and quadrupole couplings", "method": {"name": "r²SCAN+U (U = 1 eV on Pu)", "program": "dft", "known_error": "In our tests on 74 crystals, none a known magnet or with a U, 83 quadrupole couplings lay typically 10% from the measured ones, but small ones can be far off, and in four salts with nearly degenerate d orbitals Fe's Mössbauer splittings were mostly 1.6 to 3 times too large."}, "notes": ["The gradients are for atoms at rest. Vzz is the tensor's principal value of largest size. A coupling is the size of eQVzz/h, for the isotope's tabulated quadrupole moment Q (Stone, IAEA, INDC(NDS)-0833, 2021).", "Spin–orbit coupling is left out, which can move the gradients at and beside Pu and Sn. In our tests it moved some heavy elements' by next to nothing, and Bi's in Bi₂Se₃ by over half.", "We haven't compared a gradient at Ra with measurement, so the known error doesn't cover it.", "The gradients are those of the magnetic state, whose order, uneven filling of the orbitals or slight distortion can give a site a gradient or an asymmetry that the structure's symmetry forbids. Where it makes a site's atoms differ, the largest is given. An NQR line leaves out the hyperfine field of that order, which would split it.", "The remaining notes are on the crystal's structure and ground state.", "Nearly all the compounds of Ra from which the hull is built are copies of like elements' compounds, so a missing competing phase is likelier than usual.", "With spin–orbit coupling a gap in r²SCAN+U is usually too narrow, so it needn't be nearer the real one than the gap without.", "r²SCAN+U can choose the wrong magnetic order, or give one to a crystal that really has none."], "caution": "The crystal's structure or ground state is in some doubt; see the notes after the results.", "structure": {"cell": {"a": 8.626}, "sites": [["Ra", "8c", 0.25, 0.25, 0.25], ["Pu", "4a", 0, 0, 0], ["Sn", "4b", 0.5, 0.5, 0.5], ["O", "24e", 0.2583, 0, 0]], "relaxed_in": "r²SCAN+U (U = 1 eV on Pu)", "starting_structure": "a guess, made by putting other elements into another crystal's structure, with its cell estimated from like compounds, by learned potentials and a fit to DFT's volumes"}, "values": {"sites": {"Ra": {"Vzz_1e21_V_per_m2": 0.63, "asymmetry": 0.0}, "Pu": {"Vzz_1e21_V_per_m2": null}, "Sn": {"Vzz_1e21_V_per_m2": 0.44, "asymmetry": 0.0}, "O": {"Vzz_1e21_V_per_m2": 5.39, "asymmetry": 0.12, "Vzz_axis": "along ⟨100⟩ (along its bonds to Pu and Sn)", "isotope": "17O", "quadrupole_coupling_size_MHz": 3.34, "highest_NQR_line_MHz": 0.999}}}, "ground_state": {"method": "r²SCAN+U", "program": "dft", "energy_above_hull_meV_per_atom": 0, "magnetic_order": "ferromagnetic"}, "notes_on_the_results": {"notes": ["In 10²¹ V/m², Vzz comes out as −15.4 (asymmetry 0.00) at Pu. That isn't given as a value, since the f shell may be partly filled, and this calculation can't be relied on for which of its orbitals are filled.", "Among the atoms of O, Vzz lies along 3 different directions.", "By Löwdin's projections, O's p orbital along the axis of Vzz holds 1.55 electrons, and the two across it 1.71 each on average. These counts move charge from anions to cations, so they compare only between sites with like neighbours, and to about 0.03 electron. In our tests an imbalance of under 0.2 electron followed the gradient poorly.", "The remaining notes are on the crystal's structure and ground state.", "The ground state's moments on plutonium are the spins alone, without the orbital moments that spin–orbit coupling brings. The real moments on plutonium, and their order, may be quite different, or they may vanish.", "An order of the f orbitals strains the crystal by up to 0.3% and shifts atoms by up to 0.01 Å, which is averaged out in the structure that is given.", "The electrons with a U may settle in several states, and this is the lowest that a search found in this cell."]}, "run_times": {"this_property": ["r²SCAN+U single point with electric field gradients (10 atoms, 8×8×8 k-mesh, spin-polarised): 31 s on 16 vCPUs (Intel Xeon).", "r²SCAN+U single point (10 atoms, 8×8×8 k-mesh, spin-polarised): 25 s on 16 vCPUs (Intel Xeon).", "Together these used 15 vCPU-minutes."]}}